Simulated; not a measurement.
{"formula": "Sr3Zn2Ga2", "space_group": "C2/m", "property": "plasma frequency and Fermi velocity", "method": {"name": "r²SCAN", "program": "The DFT code and BoltzTraP2 26.3.1", "known_error": "In our tests on 28 metals, its plasma frequencies missed the measured ones by 13% in the median and were mostly too high, most of all in the magnets Fe and FeSn, at 1.7 and 2.6 times the measured."}, "notes": ["BoltzTraP2 interpolated the bands from 1990 irreducible k-points. The sums over the Fermi surface are at 300 K, without spin–orbit coupling. The plasma frequency is Drude's, unscreened. All electrons are taken to have one mean free path λ, which isn't calculated. Correlations that make electrons heavier are left out."], "values": {"plasma_frequency_eV": 3.02, "rms_fermi_velocity_1e5_m_per_s": 3.96, "resistivity_times_mean_free_path_1e-16_ohm_m2": 23.2, "lowest_plasma_frequency_eV": 1.97, "highest_plasma_frequency_eV": 3.51, "resistivity_times_mean_free_path_along_best_axis_1e-16_ohm_m2": 16.8, "resistivity_times_mean_free_path_along_worst_axis_1e-16_ohm_m2": 50.6}, "structure": {"cell": {"a": 11.753, "b": 4.417, "c": 8.559, "beta": 114.07}, "sites": [["Sr", "2a", 0, 0, 0], ["Sr", "4i", 0.193, 0, 0.6469], ["Zn", "4i", 0.4923, 0, 0.6519], ["Ga", "4i", 0.3034, 0, 0.0702]], "relaxed_in": "r²SCAN", "starting_structure": "a calculated one from the Alexandria database"}, "ground_state": {"method": "r²SCAN", "program": "dft", "energy_above_hull_meV_per_atom": 40, "magnetic_order": "none"}, "notes_on_the_results": {"notes": ["The plasma frequency is 3.51 eV along b, 3.34 at 19° from the normal to the ab plane and 1.97 at 19° from a, with a root mean square of 3.02. On their own k-mesh, these sums have 0.65 states per eV and atom at the Fermi level.", "The resistivity times λ is 16.8 × 10⁻¹⁶ Ω m² along b, 20.1 at 19° from the normal to the ab plane and 50.6 at 19° from a, with a harmonic mean of 23.2."]}, "run_times": {"this_property": ["r²SCAN single point with band energies, 7 runs (7 atoms, 240 k-points): from 11 s (bands at 125 k-points) to 38 s (bands at 1,990 k-points) on 16 vCPUs (AMD EPYC), summing to 2.2 min.", "BoltzTraP2, band interpolation and Boltzmann transport, 4 runs (7 atoms, 5 bands): from 4 s (125 irreducible k-points) to 18 s (1,990 irreducible k-points) on 4 vCPUs (AMD EPYC), summing to 32 s.", "Together these used 37 vCPU-minutes."]}}